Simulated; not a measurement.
{"formula": "Li2CdCoF6", "space_group": "R3", "property": "refractive index and optical absorption", "method": {"name": "r²SCAN+U by independent particles, moved to HSE06's gap, without excitons, local fields, phonons or spin–orbit coupling", "program": "dft", "known_error": "We have no test on magnets, and in our tests on 54 other crystals with direct gaps over 1.2 eV, it missed the refractive index measured below the gap by 3% on average."}, "notes": ["In a magnet one shift for all transitions is crude, and those within an ion's own shell, which colour many such crystals, are missing.", "The onsets share the error of HSE06's gap. In our tests on 44 magnetic insulators of 3d metals, HSE06 missed the measured gap, mostly an edge of absorption, by 0.7 eV on average, and was usually too wide.", "The remaining notes are on the crystal's structure and ground state.", "In our tests on five chlorides and bromides, the gap in r²SCAN with a U was up to 1.5 eV too narrow. We have tested no fluoride, whose gap may be several eV too narrow.", "r²SCAN+U can choose the wrong magnetic order, or give one to a crystal that really has none."], "caution": "The crystal's structure or ground state is in some doubt; see the notes after the results.", "structure": {"cell": {"a": 5.236, "c": 13.997}, "sites": [["Li", "3a", 0, 0, 0], ["Li", "3a", 0, 0, 0.4931], ["Cd", "3a", 0, 0, 0.2121], ["Co", "3a", 0, 0, 0.7044], ["F", "9b", 0.0124, 0.3248, 0.0996], ["F", "9b", 0.0195, 0.6263, 0.2719]], "relaxed_in": "r²SCAN+U (U = 2.3 eV on Co)", "starting_structure": "a calculated one from the Alexandria database"}, "values": {"refractive_index_at_long_wavelengths": 1.51, "electronic_permittivity": 2.29, "refractive_index_at_589_nm": 1.52, "refractive_index_at_589_nm_by_polarisation": {"across c": 1.53, "along c": 1.52}, "birefringence_at_long_wavelengths": 0.012, "birefringence_at_589_nm": 0.012, "abbe_number": 68, "onset_of_direct_absorption_at_1_per_μm_eV": 5.7, "onset_above_band_gap_eV": 1.37, "onset_of_direct_absorption_at_10_per_μm_eV": 7.15, "direct_absorption_at_589_nm_per_μm": 0, "efficiency_of_an_ideal_solar_cell_0.5_μm_thick_by_direct_absorption_percent": 0.0}, "ground_state": {"method": "r²SCAN+U", "program": "dft", "energy_above_hull_meV_per_atom": 39, "magnetic_order": "ferromagnetic", "kind_of_order_is_decided_in_this_method": false}, "notes_on_the_results": {"notes": ["Every transition is moved up by 0.89 eV, which makes the least direct gap 4.47 eV, as in HSE06. The band gap in HSE06 is 4.34 eV, and without a phonon or the flip of a spin nothing is absorbed between the two.", "The transition across r²SCAN+U's least direct gap, at Γ, is weak: its Kane energy 2|p|²/m is 0.04 eV, as a mean over polarisations (0.06 across c and 0.00 along c). That is summed over the 2 transitions within about 0.03 eV of the lowest. The first transition at that point whose mean Kane energy is 1 eV or more lies 2.28 eV higher.", "Direct absorption that is under 1 per μm, but can still matter in a thick piece, begins at the least direct gap of 4.47 eV.", "The polarisations' onsets lie close together: their spread, from where one reaches 1 per μm to where all do, is 0.04 eV.", "Up to 11 eV, the mean ε₂, smoothed by 0.1 eV, has a peak of 1.6 at 9.4 eV.", "The remaining notes are on the crystal's structure and ground state.", "The magnetic order is undecided, since the lowest states are too close to rank with confidence.", "The gap depends on the order: in r²SCAN+U and on the same k-points, another state, with opposed spins and no net moment, has a gap that is 0.09 eV wider."]}, "run_times": {"this_property": ["HSE06 single point with band energies (10 atoms, 4×4×4 k-mesh, bands at 1 k-point, spin-polarised): 13 s on 16 vCPUs (AMD EPYC).", "r²SCAN+U single point with independent-particle optics (10 atoms, 392 k-points, 76 bands, k·p interpolation between the k-points, spin-polarised): 57 s on 16 vCPUs (Intel Xeon).", "r²SCAN+U single point with independent-particle optics (10 atoms, 392 k-points, 1 k-point for the optics, 22 empty bands, spin-polarised): 28 s on 16 vCPUs (Intel Xeon).", "Together these used 26 vCPU-minutes."]}}